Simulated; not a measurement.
{"formula": "IrGa3", "space_group": "Cmcm", "property": "Mössbauer parameters", "of": {"nucleus": "193Ir"}, "method": {"name": "r²SCAN", "program": "dft", "known_error": "These runs use's own PAW data, which differ from the ground state's."}, "notes": ["Spin–orbit coupling is left out, which can move the gradients at and beside Ir. In our tests it moved some heavy elements' by next to nothing, and Bi's in Bi₂Se₃ by over half."], "caution": "The crystal's structure or ground state is in some doubt; see the notes after the results.", "values": {"sites": {"Ir": {"isomer_shift_mm_per_s": -0.12, "quadrupole_splitting_mm_per_s": 3.33, "Vzz_1e21_V_per_m2": 20.4, "asymmetry": 0.59, "Vzz_axis": "along a"}}}, "structure": {"cell": {"a": 3.582, "b": 8.849, "c": 8.109}, "sites": [["Ir", "4c", 0, 0.2249, 0.25], ["Ga", "4c", 0, 0.9403, 0.25], ["Ga", "8f", 0, 0.3593, 0.5405]], "relaxed_in": "r²SCAN", "starting_structure": "a calculated one from the Alexandria database"}, "ground_state": {"method": "r²SCAN", "program": "dft", "energy_above_hull_meV_per_atom": 21, "magnetic_order": "none"}, "notes_on_the_results": {"notes": ["The parameters are for atoms at rest. Velocities are for the γ ray of 73 keV. The splitting has the sign of eQVzz, for the ground level's tabulated quadrupole moment Q of +751 mb (Stone, IAEA, INDC(NDS)-0833, 2021).", "By Löwdin's projections in the DFT code, Ir's d orbitals hold 8.13 electrons, and dxy + dx²−y² − (dxz + dyz)/2 − dz² is −0.05, with z along the axis of Vzz. These counts move charge from anions to cations, so they compare only between sites with like neighbours, and to about 0.03 electron. A positive imbalance makes Vzz more positive, but uneven p orbitals, which aren't counted, often outweigh it.", "The isomer shift is against Ir metal, from the density at the nucleus by a straight line that is fitted to the measured shifts of 7 sites. So few sites make the known error itself unsure, and five of them are complex ions, which we calculated in salts of our own choice.", "The remaining notes are on the crystal's structure and ground state.", "Another structure of this formula, one built by analogy with a form of IrIn₃, in space group Pnma, lies 13 meV per atom below the crystal."]}, "run_times": {"this_property": ["r²SCAN single point with electric field gradients (8 atoms, 3,000 k-points): 2.0 min on 4 vCPUs (Intel Xeon).", "r²SCAN single point with electric field gradients on a coarser k-mesh as a check (8 atoms, 1,512 k-points): 71 s on 4 vCPUs (Intel Xeon).", "r²SCAN single point (8 atoms, 640 k-points): 46 s on 4 vCPUs (Intel Xeon).", "Together these used 16 vCPU-minutes."]}}